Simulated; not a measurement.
{"formula": "ScCuAu4Zn2", "space_group": "R-3m", "property": "optical response and colour of a metal", "method": {"name": "r²SCAN", "program": "dft", "known_error": "In our tests on 21 metals, its reflectance near 633 nm missed the measured one by 4 percentage points in the median, but by 19 to 28 in copper, TiN and AuAl₂, and in an earlier test by 38 in VN."}, "notes": ["The spectrum is that of independent particles, without local fields or spin–orbit coupling. The free electrons' damping isn't calculated, but taken as 0.1 eV. The transitions between bands are smeared by 0.1 eV, and their lifetimes, which would smooth peaks and dips, are left out.", "A reflectance is a flat surface's at normal incidence, and the colour is that of its mirror reflection in daylight. They and ε are means over polarisations. The film is free-standing and has that mean ε, and the sunlight is AM1.5G. The sphere is far smaller than the wavelength, and a value for a range is a mean over photon energy. The dip is the lowest clear local minimum from 390 to 750 nm, and its place is only rough.", "r²SCAN puts the filled d bands of Au too high, so any transitions from them begin too low, in a true metal by some tenths of an eV.", "The lowest plasmon is taken as the first energy at which ε₁ rises through zero with an ε₂ under 2, or under 5 if that zero is sharp. The strongest peak of energy loss can lie far higher. Over 8 eV ε₁ often grazes zero, so the plasmon can be many eV wide, and another zero could have counted. Its energy hasn't been tested against measurement."], "values": {"unscreened_plasma_energy_of_free_electrons_eV": 5.76, "least_unscreened_plasma_energy_over_polarisations_eV": 4.35, "polarisation_of_plasmon_and_onset": "across c", "lowest_plasmon_eV": 11.53, "interband_onset_eV": null, "reflectance_percent": {"450 nm": 54, "550 nm": 57, "633 nm": 66, "650 nm": 68}, "permittivity_at_633_nm": {"ε1": -11, "ε2": 15}, "dip_in_reflectance": {"wavelength_nm": 480, "reflectance_percent": 52}, "interband_ε2": {"0.5 eV": 83, "0.75 eV": 71, "1 eV": 45, "1.25 eV": 33, "1.5 eV": 24, "2 eV": 14, "3 eV": 12, "5 eV": 6.2}, "plasmonic_quality_−ε1/ε2_at_633_nm": 0.71, "colour_CIELAB": {"L*": 81, "a*": 5, "b*": 4, "C*": 6}, "sunlight_absorbed_by_an_opaque_piece_percent": 30, "daylight_through_a_10_nm_film_percent": 29, "width_of_hyperbolic_range_eV": 0.0, "absorption_of_a_small_sphere_in_water_um2_per_um3": {"400 to 700 nm": 18, "700 to 1350 nm": 3.3}, "mean_interband_ε2_from_800_to_2500_nm": 50}, "structure": {"cell": {"a": 4.525, "c": 21.981}, "sites": [["Sc", "3a", 0, 0, 0], ["Cu", "3b", 0, 0, 0.5], ["Au", "6c", 0, 0, 0.1292], ["Au", "6c", 0, 0, 0.3834], ["Zn", "6c", 0, 0, 0.2529]], "relaxed_in": "r²SCAN", "starting_structure": "a calculated one from the Alexandria database"}, "ground_state": {"method": "r²SCAN", "program": "dft", "energy_above_hull_meV_per_atom": 69, "magnetic_order": "none"}, "notes_on_the_results": {"notes": ["The free electrons' plasma energy is 5.76 eV (6.3 across c and 4.4 along c). The plasmon is given for light polarised across c, where the crystal conducts best. With the transitions between bands, the lowest plasmon lies at 11.53 eV, where that polarisation's ε₁ rises through zero and ε₂, with the free electrons' part, is 1.7.", "For light polarised across c, the ε₂ of the transitions between bands is already over 1 at 0.3 eV, the lowest energy that is looked at, so no onset is given. A clear window, in which it stays under 1 just above the plasmon, is looked for only where the plasmon lies under 5 eV.", "At 633 nm, depending on the polarisation, it reflects 64% across c and 70% along c, a contrast of 5 points by the unrounded values.", "The absorption of a small sphere of it in water has no strong, clear peak between 0.5 and 5 eV, but rises to 72 μm² per μm³ by 5 eV. The sphere's plasmon needs ε₁ near −3.5 and a small ε₂.", "From 4.66 eV to 5.03 eV, ε₁ is negative for one polarisation and positive for another. But to count as hyperbolic it has to be larger in size than ε₂ in both, and no such range is 0.05 eV wide. Within that stretch it comes nearest at 4.80 eV, where ε is −1.6 + 6.0i across c and 0.32 + 5.8i along c."]}, "run_times": {"this_property": ["r²SCAN single point with independent-particle optics (8 atoms, 500 k-points, 111 bands, k·p interpolation between the k-points): 75 s on 4 vCPUs (AMD EPYC)."]}}